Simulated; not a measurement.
{"material": "amorphous Ti₅₁Zr₄₉ oxide", "family": "optical oxide films and glasses", "design": {"base": "Ti", "second": "Zr", "second_percent": 49, "third": null, "third_percent": 0, "fourth": null, "fourth_percent": 0}, "nominal_atomic_percent": {"O": 66.67, "Ti": 17.0, "Zr": 16.33}, "method": "One cell of this glass, which learned potentials quenched from the melt and DFT then relaxed. One cell's values scatter about the glass's. Springs kept the hot anions from pairing. So fast a quench leaves more disorder than a real glass has, and the composition may really crystallise or unmix. VASP then calculated the cells in r²SCAN+rVV10 at one k-point, without spin. A cell counts as relaxed if no force is over 0.15 eV/Å. A learned potential proposes how the ions follow a strain or a field, and directions in which it slides are pinned. That can leave one cell's modulus a fifth too high. The moduli are Voigt's averages, an upper bound. Neighbours are counted within 1.32 times the cation's usual distance to its three nearest anions, and their means are over the cations. The mean bond length averages each kind of bond's median. The formation energy is from the elements' crystals and molecules, whose runs had their own cutoff and k-meshes, with no correction. The electrons' responses are plain r²SCAN's. The spectrum is of independent electrons on a finer mesh, with the empty bands raised by HSE06's shift. Tauc's line is fitted where α is 30,000 to 200,000 per cm, and no gap is given where it ends well below the cells' lowest transitions. The index is at 633 nm, from ε∞ in a finite field, with that spectrum's dispersion.", "check_against_measurements": {"summary": "Against measurements on dense films and bulk glasses of oxides and oxynitrides, this method's mean error, and its root-mean-square error in a change, were: density 1% low and 5% (45 cases); Young's modulus 18% low and 21% (29 cases); index 1% high and 3% (34 cases); dielectric constant κ 3% low and 37% (76 cases); Tauc gap 13% low and 23% (31 cases, and 1 with no value). Over amorphous materials of all sorts, they were 1% high and 2% for 50 bond lengths, and 1% high and 13% for 53 coordination numbers. No formation energy or thermal conductivity was compared.", "properties": {"density": {"bar": "met", "least_change_taken_as_resolved": "12%"}, "Young's modulus": {"bar": "missed, with an error in a change of 21% (23% among films), against a bar of 11% and 64% for predicting no change", "least_change_taken_as_resolved": "26%"}, "refractive index": {"bar": "missed, with an error in a change of 4.1% among films, against a bar of 3.5% and 19% for predicting no change", "least_change_taken_as_resolved": "7%"}, "dielectric constant κ": {"bar": "missed, with an error in a change of 37% (45% among films), against a bar of 15% and 90% for predicting no change", "least_change_taken_as_resolved": "57%"}, "Tauc gap": {"bar": "missed, with an error in a change of 23%, against a bar of 9% and 39% for predicting no change", "least_change_taken_as_resolved": "26%"}, "mean bond length": {"bar": "missed, with an error in a change of 2.7% among films, against a bar of 2% and 22% for predicting no change", "least_change_taken_as_resolved": "4%"}, "mean coordination number": {"bar": "missed, with an error in a change of 13% (15% among films), against a bar of 10% and 69% for predicting no change", "least_change_taken_as_resolved": "17%"}}}, "known_limit": "In the comparison with measurements, five of nine films with much La or Zr had a calculated κ of 1.6 to 1.8 times the measured one, though two of LaLuO₃ had a third too little. So a rise in κ that comes from adding either may not be real.", "atoms_in_the_cell": {"O": 66, "Ti": 17, "Zr": 16}, "density_g_per_cm3": 4.712, "youngs_modulus_gpa": 116.856, "mean_coordination": 6.152, "mean_bond_length_angstrom": 2.046, "formation_energy_ev_per_atom": -3.472, "static_dielectric_constant": 28.383, "refractive_index": 2.307, "tauc_gap_ev": 4.144, "bulk_modulus_gpa": 117.679, "shear_modulus_gpa": 43.783, "electronic_dielectric_constant": 5.062, "hse06_gap_between_levels_at_gamma_ev": 4.119, "failures": [], "structure_from_the_learned_potential": {"cubic_cell_side_angstrom": 10.547, "positions_angstrom": {"O": [[8.581, 9.44, 9.884], [8.837, 2.552, 4.954], [7.177, 4.789, 4.044], [3.375, 2.738, 9.368], [1.102, 9.444, 8.88], [0.583, 2.142, 10.525], [10.114, 3.316, 8.197], [5.832, 2.894, 0.148], [4.852, 5.135, 5.091], [5.272, 6.426, 7.404], [3.733, 8.505, 8.506], [6.121, 3.002, 5.483], [6.8, 9.787, 1.408], [3.273, 9.626, 3.455], [2.228, 5.137, 4.291], [4.539, 0.97, 4.939], [3.434, 2.962, 3.204], [0.71, 5.633, 2.147], [2.454, 4.765, 7.523], [1.46, 1.749, 7.725], [6.361, 9.126, 6.612], [3.138, 9.437, 5.968], [10.22, 6.75, 9.974], [2.835, 4.867, 1.306], [6.632, 2.224, 3.005], [0.943, 4.663, 9.737], [4.973, 8.174, 4.727], [9.511, 0.867, 8.146], [8.75, 1.672, 1.175], [8.482, 4.044, 10.028], [6.311, 0.97, 7.068], [8.623, 8.292, 7.528], [6.026, 3.786, 8.188], [9.718, 0.525, 3.33], [6.707, 7.621, 3.106], [10.43, 6.304, 4.836], [1.837, 0.9, 2.56], [6.573, 10.054, 4.099], [0.375, 3.106, 2.83], [5.289, 7.946, 0.75], [1.032, 7.912, 1.298], [7.234, 6.847, 5.885], [7.571, 6.005, 8.562], [8.986, 8.18, 1.496], [0.388, 10.301, 1.061], [2.693, 6.835, 10.241], [3.255, 9.432, 0.842], [4.799, 0.626, 2.167], [8.972, 8.419, 4.57], [8.687, 0.221, 5.894], [3.856, 0.591, 7.662], [8.941, 5.706, 2.801], [0.83, 0.671, 5.579], [5.516, 5.083, 1.954], [2.689, 6.934, 6.171], [0.209, 6.271, 7.294], [4.755, 5.719, 9.862], [0.435, 3.811, 5.693], [8.541, 4.75, 6.478], [3.69, 7.261, 2.654], [0.407, 8.887, 6.302], [7.324, 1.24, 9.46], [6.419, 8.651, 9.167], [7.327, 6.353, 0.643], [5.08, 0.341, 10.066], [0.868, 8.865, 3.665]], "Ti": [[7.173, 5.994, 2.49], [9.823, 7.563, 6.273], [4.782, 10.344, 6.312], [1.651, 2.956, 9.137], [3.251, 7.958, 4.735], [1.204, 6.011, 0.379], [1.86, 9.55, 2.016], [6.779, 7.486, 7.73], [10.54, 1.484, 1.942], [3.531, 1.077, 3.339], [7.444, 8.364, 0.453], [7.053, 8.411, 4.866], [4.502, 9.167, 9.983], [1.507, 5.328, 6.057], [1.878, 4.22, 2.837], [10.174, 10.04, 4.701], [4.061, 6.222, 1.129]], "Zr": [[6.483, 4.725, 10.046], [1.847, 10.32, 7.308], [5.27, 3.842, 3.736], [6.409, 4.859, 6.375], [9.188, 2.168, 9.753], [5.201, 1.941, 8.771], [6.602, 1.283, 1.135], [5.075, 9.027, 2.56], [10.242, 7.329, 2.853], [9.549, 5.239, 8.62], [7.83, 10.29, 7.96], [7.141, 1.391, 4.847], [10.179, 2.051, 6.5], [3.478, 6.433, 8.281], [9.234, 4.524, 4.582], [10.439, 8.815, 10.285]]}}, "structure_relaxed_by_dft": {"cubic_cell_side_angstrom": 10.547, "positions_angstrom": {"O": [[8.564, 9.422, 9.875], [8.836, 2.553, 4.989], [7.178, 4.785, 4.055], [3.382, 2.73, 9.366], [1.075, 9.444, 8.891], [0.587, 2.145, 10.531], [10.123, 3.304, 8.208], [5.828, 2.897, 0.139], [4.845, 5.148, 5.08], [5.265, 6.423, 7.414], [3.692, 8.538, 8.489], [6.119, 3.004, 5.49], [6.807, 9.803, 1.408], [3.266, 9.638, 3.447], [2.234, 5.112, 4.284], [4.575, 0.965, 4.909], [3.429, 2.961, 3.21], [0.703, 5.622, 2.152], [2.474, 4.778, 7.52], [1.469, 1.729, 7.741], [6.359, 9.117, 6.606], [3.147, 9.449, 5.938], [10.216, 6.745, 9.974], [2.843, 4.888, 1.323], [6.641, 2.22, 3.004], [0.953, 4.668, 9.738], [4.987, 8.195, 4.715], [9.509, 0.858, 8.141], [8.749, 1.663, 1.168], [8.48, 4.04, 10.021], [6.323, 0.965, 7.045], [8.622, 8.28, 7.51], [6.021, 3.79, 8.181], [9.702, 0.53, 3.343], [6.711, 7.613, 3.105], [10.463, 6.304, 4.841], [1.83, 0.901, 2.547], [6.598, 10.047, 4.083], [0.358, 3.098, 2.841], [5.28, 7.97, 0.767], [1.023, 7.903, 1.31], [7.215, 6.85, 5.878], [7.571, 6.013, 8.562], [8.971, 8.17, 1.511], [0.363, 10.295, 1.066], [2.692, 6.845, 10.246], [3.224, 9.44, 0.824], [4.792, 0.635, 2.16], [8.988, 8.394, 4.569], [8.69, 0.184, 5.882], [3.869, 0.594, 7.64], [8.942, 5.708, 2.82], [0.838, 0.66, 5.586], [5.506, 5.089, 1.969], [2.694, 6.942, 6.147], [0.229, 6.264, 7.301], [4.763, 5.744, 9.874], [0.447, 3.816, 5.705], [8.552, 4.767, 6.485], [3.673, 7.279, 2.674], [0.431, 8.878, 6.303], [7.317, 1.235, 9.447], [6.395, 8.644, 9.164], [7.303, 6.359, 0.642], [5.069, 0.345, 10.067], [0.866, 8.876, 3.666]], "Ti": [[7.18, 5.987, 2.493], [9.845, 7.557, 6.282], [4.794, 10.334, 6.289], [1.657, 2.954, 9.143], [3.259, 7.962, 4.706], [1.2, 6.013, 0.388], [1.847, 9.548, 2.022], [6.764, 7.481, 7.74], [10.521, 1.476, 1.943], [3.52, 1.079, 3.334], [7.431, 8.364, 0.466], [7.064, 8.404, 4.863], [4.481, 9.185, 9.986], [1.528, 5.334, 6.045], [1.873, 4.202, 2.834], [10.169, 10.045, 4.712], [4.068, 6.238, 1.133]], "Zr": [[6.487, 4.721, 10.035], [1.867, 10.294, 7.324], [5.274, 3.838, 3.739], [6.405, 4.86, 6.365], [9.186, 2.155, 9.747], [5.206, 1.939, 8.745], [6.592, 1.292, 1.132], [5.093, 9.053, 2.575], [10.247, 7.323, 2.871], [9.553, 5.237, 8.619], [7.83, 10.285, 7.948], [7.146, 1.392, 4.847], [10.206, 2.054, 6.51], [3.467, 6.449, 8.293], [9.245, 4.521, 4.586], [10.418, 8.807, 10.291]]}}, "run_times": ["melt and quench on the learned potential PET-MAD-S 1.6 (with VASP's single points, to correct its pressure), 4 runs (99 atoms): 5,512 to 8,112 s each on 4 vCPUs (Intel Xeon).", "r²SCAN+rVV10 relaxation in VASP, 6 runs (99 to 102 atoms): 476 to 4,487 s each on 16 vCPUs (AMD EPYC, Intel Xeon).", "r²SCAN response to a field in VASP, 4 runs (99 to 102 atoms): 1,223 to 3,335 s each on 16 vCPUs (AMD EPYC, Intel Xeon).", "r²SCAN+rVV10 force constants in VASP, 4 runs (99 to 102 atoms): 493 to 1,671 s each on 16 vCPUs (AMD EPYC, Intel Xeon).", "r²SCAN+rVV10 elastic constants in VASP, 6 runs (99 to 102 atoms): 979 to 3,210 s each on 16 vCPUs (AMD EPYC, Intel Xeon).", "HSE06 levels in VASP, 4 runs (99 to 102 atoms): 225 to 377 s each on 16 vCPUs (AMD EPYC, Intel Xeon).", "r²SCAN optical spectrum in VASP, 4 runs (99 to 102 atoms): 587 to 719 s each on 16 vCPUs (AMD EPYC, Intel Xeon).", "melt and quench on the learned potential PET-MAD-S 1.6, 2 runs (102 atoms): 3,534 to 3,913 s each on 4 vCPUs (Intel Xeon)."]}